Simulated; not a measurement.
{"reaction": "TaI5 + HF → TaFI4 + HI", "what": "Exchange of I in tantalum pentaiodide with HF, in the gas", "about": "Each species is calculated as one uncharged molecule in vacuum, in its lowest form found, whatever its form in a real solid, liquid or vapour. Molecules are chosen to fill series, and some have never been made.", "series": ["Exchange of X in TaX5 with HF, in the gas", "Exchange of I in TaI5 with a co-reactant, in the gas"], "method": {"program": "The DFT code, in Gaussian basis sets, with all electrons and scalar relativity (X2C).", "structures": "Shapes, conformers and spins were searched with the learned potential OrbMol-v2. The lowest few of each spin were then relaxed in PBE0-D3(BJ), which also gave the harmonic vibrations. That used x2c-TZVPPall on C and H, and the energies' basis on other atoms.", "energies": "Single points on those structures, each with a search for lower electronic states, in x2c-TZVPPall (quadruple zeta from K on) with added diffuse functions, and with no counterpoise correction. Open shells are unrestricted, and so is a singlet where that lowers it. Each species has the spin that is lowest in ωB97M-V, which is the main method. ωB97M(2) is a double hybrid.", "CCSD(T)": "On restricted Hartree–Fock orbitals, in x2c-TZVPPall, plus MP2's change on going to x2c-QZVPPall with added diffuse functions. Hf to Hg instead have cc-pwCVTZ-PP and cc-pwCVQZ-PP, with core potentials. The valence is correlated, with any shells just under it, and the rest is frozen. It isn't extrapolated to a complete basis.", "thermal_terms": "An ideal gas at 1 bar, of rigid rotors with PBE0-D3(BJ)'s unscaled harmonic vibrations. The entropy of modes under about 100 cm⁻¹ is damped by Grimme's formula. Only one conformer counts, so entropies and free energies of floppy molecules are rough. All the methods share these terms, and the spin–orbit shift.", "charges_and_bond_orders": "Intrinsic charges and spin populations come from the DFT code's own form of intrinsic atomic orbitals, and bond orders are Wiberg–Mayer indices in similar orbitals.", "spin_orbit_coupling": "Its shift is that of self-consistent two-component PBE0, in a triple-zeta basis with spin–orbit core potentials on heavy atoms. A light degenerate radical has its first-order lowering instead, and a free F, Cl or Br atom has its hydride's shift plus that lowering (an atom's from the DFT code's built-in PBE atom)."}, "check_against_measurements": "On 30 measured exchange enthalpies (nearly all the mean, per ligand, of replacing all of a centre's halides, methyls or hydrides with HF or water), ωB97M-V is off by a mean of 5 kJ/mol (11%), and passes the marks that were set beforehand. Its changes between like molecules are 19% off, and 58 of the 58 clear ones have the right sign. The other methods' mean errors are PBE0-D3(BJ) 15% on 32, r²SCAN-D4 10% on 32, ωB97M(2) 9.7%, CCSD(T) 7.6%. Cases that the two ωB97M functionals were probably fitted to don't count for those.", "check_of_the_search": "Of 139 random reactions that were searched again, with 2.5 times the effort and other random starts, 0 of 263 species and 2 of 32 saddles came out over 4 kJ/mol lower. The largest fall in a barrier was 41 kJ/mol (13%). The reaction enthalpies moved by a mean of 0.1 kJ/mol (0.04%). That leaves out 1 whose repeat hadn't ended.", "products_less_reactants": {"enthalpy_at_298_K_kJ_per_mol": {"ωB97M-V": -49.2, "PBE0-D3(BJ)": -26.9, "r²SCAN-D4": -49.5, "ωB97M(2)": -30.1, "CCSD(T)": -32.2}, "agreement": "The 5 values agree on its sign. They span 23 kJ/mol, or 46% of ωB97M-V's.", "its_parts_kJ_per_mol": {"ωB97M-V electronic energy": -42.9, "spin–orbit shift": 2.7, "PBE0-D3(BJ) zero-point energy": -6.8, "heating to 298 K": -2.2}, "PBE0-D3(BJ)_entropy_at_298_K_J_per_mol_K": 15, "ωB97M-V_Gibbs_energy_at_1_bar_kJ_per_mol": {"298 K": -54, "500 K": -58, "700 K": -63}, "D3(BJ)_dispersion's_part_of_PBE0's_value_kJ_per_mol": 11.7}, "barrier": {"path": "One step, in the reactant's spin, in which one molecule of the co-reactant binds to the centre, and passes a hydrogen to the leaving ligand's donor atom. No other mechanism was searched, and one may be faster. Any complex of the two reactants isn't calculated here. Where a Lewis acid meets a base such as NH3 or H2O, the barrier from their complex can be higher by 100 kJ/mol or more.", "search": "It's the lowest found in 16 tries with the learned potential OrbMol-v2, refined in PBE0-D3(BJ). It was followed downhill to both sides in PBE0-D3(BJ) too.", "check_against_measurements": "This kind of step is unchecked, as the check had no such case. A check on 9 measured activation energies (of β-hydride elimination from alkyls of B, Al and Ga, and of the decay of SiH4, Si2H6 and GeH4) missed its marks, as only 5 gave a saddle in PBE0. With ωB97M-V added for such saddles, 9 of the same cases give one, and ωB97M-V is off by a mean of 10 kJ/mol (6.3%), and most on Si2H6, whose saddle lies under its products. Its changes between like molecules are 83% off, and too few are clear for a verdict.", "from_the_separate_reactants_to_the_saddle_without_tunnelling": {"enthalpy_at_298_K_kJ_per_mol": {"ωB97M-V": 3.6, "PBE0-D3(BJ)": 6.6, "r²SCAN-D4": -8.8, "ωB97M(2)": 11.8, "CCSD(T)": 13.7}, "agreement": "The 5 values disagree on its sign. They span 22 kJ/mol.", "its_parts_kJ_per_mol": {"ωB97M-V electronic energy": 12.8, "spin–orbit shift": 3.4, "PBE0-D3(BJ) zero-point energy": -7.5, "heating to 298 K": -5.0}, "PBE0-D3(BJ)_entropy_at_298_K_J_per_mol_K": -139, "ωB97M-V_Gibbs_energy_at_1_bar_kJ_per_mol": {"298 K": 45, "500 K": 74, "700 K": 103}, "D3(BJ)_dispersion's_part_of_PBE0's_value_kJ_per_mol": -8.4}, "saddle_in_PBE0-D3(BJ)": {"imaginary_wavenumber_cm⁻¹": 771, "breaking": [{"bond": "F–H", "length_Å": 1.248, "order": 0.28}, {"bond": "Ta–I", "length_Å": 3.088, "order": 0.36}], "forming": [{"bond": "I–H", "length_Å": 1.817, "order": 0.62}, {"bond": "Ta–F", "length_Å": 2.059, "order": 0.43}], "moving_hydrogen's_intrinsic_charge_e": 0.25, "centre's_intrinsic_charge_e": 0.97, "atoms_Å": "Ta 0.000 0.000 0.000; I 1.292 2.325 0.366; I 2.026 -1.484 0.744; I -1.752 -2.035 -0.041; I 0.235 0.081 -2.618; I -2.524 1.774 -0.130; F -0.822 0.401 1.844; H -1.744 1.090 1.361"}}, "rates": {"method": "Transition-state theory for this one path, with no tunnelling or recrossing, for a free precursor molecule in 100 Pa of the co-reactant. It's capped where the step or its reverse would outrun the collisions of hard spheres 5 Å across. Where the two bind by over about 90 kJ/mol, most of the precursor can be held as their complex, and reacts more slowly than this. It's the forward rate alone, in the high-pressure limit, so a small molecule at a reactor's pressure can be far slower, and a surface far faster. The rates aren't checked against measurements, and an error of 10 kJ/mol changes one 8-fold at 300 °C. The methods share their entropies, whose error can be tenfold too, and isn't in the spread.", "200 °C": {"log10_of_the_rate_per_s": {"ωB97M-V": 2.2, "PBE0-D3(BJ)": 1.9, "r²SCAN-D4": 3.6, "ωB97M(2)": 1.3, "CCSD(T)": 1.1}, "spread_across_methods_in_powers_of_ten": 2.5, "in_ωB97M-V": {"set_by": "the saddle", "ΔH_kJ_per_mol": 3, "log10_of_the_prefactor_of_exp(−ΔH/RT)_per_s": 2.6}}, "300 °C": {"log10_of_the_rate_per_s": {"ωB97M-V": 2.4, "PBE0-D3(BJ)": 2.1, "r²SCAN-D4": 3.5, "ωB97M(2)": 1.6, "CCSD(T)": 1.5}, "spread_across_methods_in_powers_of_ten": 2.0, "in_ωB97M-V": {"set_by": "the saddle", "ΔH_kJ_per_mol": 4, "log10_of_the_prefactor_of_exp(−ΔH/RT)_per_s": 2.7}}, "400 °C": {"log10_of_the_rate_per_s": {"ωB97M-V": 2.5, "PBE0-D3(BJ)": 2.2, "r²SCAN-D4": 3.4, "ωB97M(2)": 1.8, "CCSD(T)": 1.7}, "spread_across_methods_in_powers_of_ten": 1.7, "in_ωB97M-V": {"set_by": "the saddle", "ΔH_kJ_per_mol": 4, "log10_of_the_prefactor_of_exp(−ΔH/RT)_per_s": 2.8}}}, "species": [{"species": "TaI5", "name": "tantalum pentaiodide", "formula": "I5Ta", "spin": "singlet", "starts_relaxed": {"by the learned potential": 16, "by DFT, until clearly higher": 3}, "in_PBE0-D3(BJ)": {"bonds_to_the_centre": [{"ligand": "I", "count": 2, "distances_Å": {"Ta–I": 2.693}, "bond_order": 1.03, "relaxed_force_constant_N_per_m": 134, "ligand's_intrinsic_charge_e": -0.2}, {"ligand": "I", "count": 3, "distances_Å": {"Ta–I": 2.639}, "bond_order": 1.14, "relaxed_force_constant_N_per_m": 139, "ligand's_intrinsic_charge_e": -0.13}], "angles_degrees": {"I–Ta–I": [90, 120, 180]}, "centre's_charge_e": {"intrinsic": 0.79, "Bader": 1.96}, "dipole_moment_D": 0.0, "highest_filled_level_eV": -7.27, "orbital_gap_eV": 3.41, "zero_point_energy_kJ_per_mol": 8.3, "entropy_at_298_K_J_per_mol_K": 478, "strongest_harmonic_infrared_bands_[cm⁻¹,km/mol]": [[197, 86], [215, 80]], "atoms_Å": "Ta 0.000 0.000 0.000; I 1.691 2.094 -0.089; I 1.513 -1.142 1.836; I -1.691 -2.094 0.089; I 0.448 -0.469 -2.559; I -1.960 1.614 0.723"}}, {"species": "HF", "name": "hydrogen fluoride", "formula": "HF", "smiles": "F", "spin": "singlet"}, {"species": "TaFI4", "name": "fluorotetraiodotantalum", "formula": "FI4Ta", "spin": "singlet", "starts_relaxed": {"by the learned potential": 16, "by DFT, until clearly higher": 4}, "in_PBE0-D3(BJ)": {"bonds_to_the_centre": [{"ligand": "F", "count": 1, "distances_Å": {"Ta–F": 1.868}, "bond_order": 0.81, "relaxed_force_constant_N_per_m": 410, "ligand's_intrinsic_charge_e": -0.43}, {"ligand": "I", "count": 3, "distances_Å": {"Ta–I": 2.635}, "bond_order": 1.13, "relaxed_force_constant_N_per_m": 154, "ligand's_intrinsic_charge_e": -0.13}, {"ligand": "I", "count": 1, "distances_Å": {"Ta–I": 2.695}, "bond_order": 1.07, "relaxed_force_constant_N_per_m": 146, "ligand's_intrinsic_charge_e": -0.25}], "angles_degrees": {"F–Ta–I": [88, 180], "I–Ta–I": [92, 120]}, "centre's_charge_e": {"intrinsic": 1.08, "Bader": 2.23}, "dipole_moment_D": 0.26, "highest_filled_level_eV": -7.5, "orbital_gap_eV": 4.05, "zero_point_energy_kJ_per_mol": 12.4, "entropy_at_298_K_J_per_mol_K": 461, "strongest_harmonic_infrared_bands_[cm⁻¹,km/mol]": [[161, 9], [169, 37], [186, 17], [221, 75], [643, 128]], "atoms_Å": "Ta 0.000 0.000 0.000; F 1.172 1.453 -0.069; I 1.573 -1.063 1.827; I -1.689 -2.098 0.098; I 0.501 -0.399 -2.556; I -1.898 1.680 0.720"}}, {"species": "HI", "name": "hydrogen iodide", "formula": "HI", "smiles": "I", "spin": "singlet"}], "run_times": ["search over shapes, conformers and spins, with the learned potential OrbMol-v2, 4 runs (2 to 6 atoms): 10 to 21 s each on 4 vCPUs (AMD EPYC).", "PBE0-D3(BJ) relaxations and vibrations, in the DFT code, 2 runs (6 atoms): 1,036 to 1,483 s each on 8 vCPUs (AMD EPYC).", "single points in four functionals, with PBE0's charges and bond orders, in the DFT code, 3 runs (6 to 8 atoms): 184 to 513 s each on 8 vCPUs (AMD EPYC).", "PBE0-D3(BJ) relaxations and vibrations, in the DFT code, 2 runs (2 atoms): 4 to 9 s each on 4 vCPUs (AMD EPYC).", "single points in four functionals, with PBE0's charges and bond orders, in the DFT code, 2 runs (2 atoms): 8 to 9 s each on 4 vCPUs (AMD EPYC).", "PBE0 single points without and with spin–orbit coupling, in the DFT code, 3 runs (6 to 8 atoms): 18 to 39 s each on 8 vCPUs (AMD EPYC).", "CCSD(T) in a triple-zeta basis, and MP2 in a quadruple-zeta one, in the DFT code, 2 runs (6 to 8 atoms): 24 to 33 s each on one H200.", "PBE0 single points without and with spin–orbit coupling, in the DFT code, 2 runs (2 atoms): 3 s each on 4 vCPUs (AMD EPYC).", "CCSD(T) in a triple-zeta basis, and MP2 in a quadruple-zeta one, in the DFT code, 2 runs (2 atoms): 3 s each on 4 vCPUs (AMD EPYC).", "CCSD(T) in a triple-zeta basis, and MP2 in a quadruple-zeta one, in the DFT code (6 atoms): 160 s on 32 vCPUs (AMD EPYC).", "search for the saddle point, with the learned potential OrbMol-v2 (8 atoms): 105 s on 4 vCPUs (AMD EPYC).", "PBE0-D3(BJ) saddle search and vibrations, in the DFT code (8 atoms): 2,316 s on 8 vCPUs (AMD EPYC)."]}